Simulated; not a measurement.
{"property": "capture of carriers at a defect's level", "host": "cubic BN", "formula": "BN", "space_group": "F-43m", "defect": "Fe on a site of B", "symbol": "Fe_B", "level": "(0/-1)", "series": ["Capture at the levels of Fe_B in cubic BN", "Capture at the (0/-1) level of Fe_B in cubic BN, alone and with a neighbouring defect", "Capture at the (0/-1) level of defects on a site of B in cubic BN", "Capture at the (0/-1) level of Fe on a cation's site, in several hosts"], "method": "Every value is calculated by DFT, and not measured, in our plane-wave PAW DFT code. Each is under its method's name: the screened hybrid HSE06; DD-r²SCAN, which is r²SCAN with a share of 1/ε∞ = 0.224 of unscreened exact exchange; the middle-range hybrid HISS; or plain r²SCAN, whose gap is too narrow. The cell has 216 sites, on r²SCAN's lattice, with one mean-value k-point and smooth cutoffs centred on 480 eV (HSE06 and HISS) and 510 eV (DD-r²SCAN and r²SCAN). Each charge's start came from a search of many sites, shapes and spins in r²SCAN and HSE06. HSE06 relaxed those starts. To find two states that a downhill path joins, one charge's structure is then given the other charge and relaxed. Each method relaxed both states at those spins, and followed each along the line through the minima, with closed shells kept unpolarised. Lower electronic states were searched for at both minima's structures, and not at the other points. The points take a looser SCF tolerance than the default, which moved a test's energy by under 0.2 meV. Where the carrier leaves its orbital on the defect, the difference of the two curves is extended as a straight line. Levels have Kumagai and Oba's correction (Phys. Rev. B 89, 195205), and count from that method's own band edges. The ions beyond the cell are added, as a second vibration that a point charge displaces, to the relaxation energies, Huang–Rhys factors, light, barriers and cross-sections. Cross-sections follow Alkauskas, Yan and Van de Walle (Phys. Rev. B 90, 075202), on each method's anharmonic curves. All take HSE06's electron–phonon coupling with the bands within 26 meV of the edge, uncorrected for the cell's charge, and a point charge's Sommerfeld factor at HSE06's harmonic mean mass. That analysis is by our own code. There is no spin–orbit coupling, dispersion term, vibrational entropy or narrowing of the gap by vibrations.", "lab_check": {"result": "This kind missed most of the marks that were set before it was compared with measurements. Only its levels passed. The figures are HSE06's, mostly for Si, Ge and GaN, and no gate oxide or silicon nitride was checked.", "levels": "Passed in HSE06 and DD-r²SCAN, and missed in the other two. 55 of 57 were found, and missed by 0.13 eV on average (10% of the gap), and by up to 0.67. DD-r²SCAN's missed by 0.13, HISS's by 0.18 and r²SCAN's by 0.28. Differences within a host missed by 0.14 eV, which is 90% of their mean size, though those over 0.2 eV had the right sign in 93% of pairs. The only three in oxides (Ga₂O₃ and ZnO) were all about 0.4 eV too shallow (34 to 71% of their depth). HSE06's gaps of GaN and AlN are 8% too narrow, and the other hybrids' 5 to 16% too wide. Oxides' gaps may be further off.", "relaxation_energies": "Missed. 20 were too large by 0.17 eV on average (53% of the measured mean), as an offset and not a factor, and the other hybrids' were larger still. In GaN about 0.07 eV of that comes from how the measured ones are defined. Changes within a host were good to 28%, and those over 0.1 eV had the right sign in 96% of pairs. Ten phonon energies were 37% too low, largely as they leave out the ions beyond the cell.", "light": "Missed. All 16 energies were too low, by 0.45 eV on average (17%; DD-r²SCAN's missed by 12% and HISS's by 11%) and by up to 1.3 in ZnO, though changes over 0.2 eV within a host all had the right sign. Ten widths in GaN were within 11% on average, but their order was unreliable.", "cross_sections": "Missed badly. 30 of 44 got a value. The 16 that release under three times their relaxation energy were off by a median factor of 10, and by up to 10⁵. The other 14 were off by a median factor of about 6,000, and by up to 10¹⁰ or more, nearly all too low, as were all 7 at attractive centres.", "barriers": "Missed. The cross-sections' own had a value for only 11, which missed by 0.02 eV on average, or as much as their size. Of the 16 classical barriers on the curves, 8 were under 0.1 eV, and the rest were 0.12 to 2.3 eV. So a high barrier or a small cross-section here doesn't show that the real capture is slow."}, "known_error": "A random sample, of 69 levels of 25 defects, was repeated in HSE06 in a cell about twice as large, at one k-point. In gaps over 2 eV the levels moved by 0.3% of the gap on average, the relaxation energies by 1.5% of their mean and the barriers by 5% of theirs. In narrower gaps those were 1.3%, 7% and 27%, the last mostly in a few cases. Cross-sections typically moved under twofold, but at worst by over 10⁵ (in Ge). By the later, fuller set of those repeats, about one in nine distances between the minima, and one in seven Huang–Rhys factors, moved by 10% or more. Searching 26 crossings in all coordinates changed their barriers by about 20% of their mean, and lowered 5 by over 0.1 eV. In a small cell, VASP's HSE06 repeated 172 sums of the two relaxation energies to 0.3% of their mean in the wider gaps, and to 0.5% in the narrower. In one more it ended in another electronic state, and was 55% higher. A barrier that rests on an extended curve is rough. Searching 47 defects again, with three times the random moves, found a state that was over 0.1 eV lower at 5 of their 154 stable charges (3%), all in oxides.", "definitions": "Q is the mass-weighted distance along the straight line from the higher charge's minimum (x = 0) to the lower's (x = 1). A charge's relaxation energy is its energy at the other's structure above its own minimum. Its phonon energy is from the cell's curvature along Q about that minimum, and its Huang–Rhys factor counts the phonons in its relaxation. A barrier on the curves is the least classical energy at which the two states meet, with the carrier at its band's edge. Tunnelling or a crossing off the line can make a real activation energy far lower, and a repulsive centre's field adds to it. Marcus's is (released − λ)²/4λ, for the mean relaxation energy λ, where the two are within twofold. A capture is inverted if it releases more than the final charge's relaxation energy. Light's energies are vertical ones, between the level and that band's edge. They're given where they lie in the gap and both charges keep the carrier on the defect, and don't show that it glows. A width is at half height, for a Gaussian. It takes one vibration along the line for all those in the cell, and so is narrower than they would give wherever soft and stiff ones both take part. A cross-section is for direct capture by many phonons alone, into one final structure, and is the coefficient over √(3kT/m), with the density-of-states mass. It leaves out capture through excited or hydrogen-like states, other vibrations, Auger capture and light, so a real one can be far larger. The carrier is taken to be in its band, though many oxides trap holes by themselves. A host's atom between the sites, with an empty site beside it, has sometimes just swung aside by about 1 Å, with its bonds whole. A small v is a vacancy.", "band_gap_eV": {"HSE06": 5.79, "DD-r²SCAN": 6.68, "HISS": 6.65, "r²SCAN": 5.0}, "level_above_valence_band_eV": {"HSE06": 3.22, "DD-r²SCAN": 3.74, "HISS": 3.45, "r²SCAN": 2.85}, "distance_between_the_minima_u½Å": {"HSE06": 0.35, "DD-r²SCAN": 0.37, "HISS": 0.37, "r²SCAN": 0.34}, "longest_move_of_an_atom_Å": {"HSE06": 0.03, "DD-r²SCAN": 0.03, "HISS": 0.03, "r²SCAN": 0.03}, "part_of_each_relaxation_energy_from_ions_beyond_the_cell_eV": 0.15, "states": [{"charge": 0, "net_spin_μB": 5, "structure_in_HSE06": "One Fe lies on a 4-fold site of B, with 4 N at 1.81 Å.", "relaxation_energy_eV": {"HSE06": 0.39, "DD-r²SCAN": 0.41, "HISS": 0.42, "r²SCAN": 0.37}, "phonon_energy_meV": {"HSE06": 126, "DD-r²SCAN": 126, "HISS": 128, "r²SCAN": 123}, "Huang_Rhys_factor": {"HSE06": 2.8, "DD-r²SCAN": 3.0, "HISS": 3.1, "r²SCAN": 2.7}}, {"charge": -1, "net_spin_μB": 4, "structure_in_HSE06": "One Fe lies on a 4-fold site of B, with 4 N at 1.83 Å.", "relaxation_energy_eV": {"HSE06": 0.39, "DD-r²SCAN": 0.42, "HISS": 0.43, "r²SCAN": 0.37}, "phonon_energy_meV": {"HSE06": 128, "DD-r²SCAN": 128, "HISS": 130, "r²SCAN": 126}, "Huang_Rhys_factor": {"HSE06": 2.8, "DD-r²SCAN": 3.0, "HISS": 3.1, "r²SCAN": 2.7}}], "electron_capture": {"reaction": "Fe_B(0) + e⁻ → Fe_B(-1)", "centre": "neutral", "energy_released_eV": {"HSE06": 2.57, "DD-r²SCAN": 2.94, "HISS": 3.2, "r²SCAN": 2.15}, "barrier_on_the_curves_eV": {"HSE06": "over 2.5", "DD-r²SCAN": "over 2.5", "HISS": "over 2.5"}, "Marcus's_barrier_eV": {"HSE06": "over 2.5", "DD-r²SCAN": "over 2.5", "HISS": "over 2.5", "r²SCAN": 2.15}, "emitted_light_eV": {"HSE06": 2.17, "DD-r²SCAN": 2.52, "HISS": 2.77, "r²SCAN": 1.78}, "its_width_at_0_K_eV": {"HSE06": 0.55, "DD-r²SCAN": 0.57, "HISS": 0.58, "r²SCAN": 0.54}, "absorbed_light_that_frees_the_carrier_eV": {"HSE06": 2.96, "DD-r²SCAN": 3.36, "HISS": 3.63, "r²SCAN": 2.51}, "doubts_on_the_cross_section": "In HSE06 the capture releases over three times its relaxation energy, where one vibration gives far too little, and other routes usually take over.", "direct_multiphonon_cross_section_at_300_K_cm²": {"HSE06": "under 1e-24", "DD-r²SCAN": "under 1e-24", "HISS": "under 1e-24", "r²SCAN": 9.2e-24}, "in_HSE06": {"coupling_eV_per_u½Å": 0.0045, "coupling_taken_at": "Fe_B(-1)", "Sommerfeld_factor_at_300_K": 1.0}}, "hole_capture": {"reaction": "Fe_B(-1) + h⁺ → Fe_B(0)", "centre": "attractive", "energy_released_eV": {"HSE06": 3.22, "DD-r²SCAN": 3.74, "HISS": 3.45, "r²SCAN": 2.85}, "barrier_on_the_curves_eV": {"HSE06": "over 2.5", "DD-r²SCAN": "over 2.5", "HISS": "over 2.5", "r²SCAN": "over 2.5"}, "Marcus's_barrier_eV": {"HSE06": "over 2.5", "DD-r²SCAN": "over 2.5", "HISS": "over 2.5", "r²SCAN": "over 2.5"}, "emitted_light_eV": {"HSE06": 2.83, "DD-r²SCAN": 3.32, "HISS": 3.02, "r²SCAN": 2.48}, "its_width_at_0_K_eV": {"HSE06": 0.55, "DD-r²SCAN": 0.56, "HISS": 0.57, "r²SCAN": 0.53}, "absorbed_light_that_frees_the_carrier_eV": {"HSE06": 3.61, "DD-r²SCAN": 4.15, "HISS": 3.88, "r²SCAN": 3.22}, "doubts_on_the_cross_section": "In HSE06 the capture releases over three times its relaxation energy, where one vibration gives far too little, and other routes usually take over. The coupling along the line is very weak, as it is where symmetry forbids it, so other vibrations, or a band just past the edge, may carry the capture. The coupling is that of one of several orbitals of nearly the same energy, so the carrier's own may differ. An attractive centre often captures much faster through its hydrogen-like states.", "direct_multiphonon_cross_section_at_300_K_cm²": {"HSE06": "under 1e-24", "DD-r²SCAN": "under 1e-24", "HISS": "under 1e-24", "r²SCAN": "under 1e-24"}, "in_HSE06": {"coupling_eV_per_u½Å": 0.0001, "coupling_taken_at": "Fe_B(0)", "Sommerfeld_factor_at_300_K": 16.0}}, "agreement_between_methods": {"the_level_lies": {"in the gap's upper half": "HSE06, DD-r²SCAN, HISS and r²SCAN"}, "the_lower_barrier_on_the_curves_is": {"neither, within 0.05 eV or both too high": "HSE06, DD-r²SCAN and HISS", "the electron's": "r²SCAN"}, "the_electron's_capture_is": {"inverted": "HSE06, DD-r²SCAN, HISS and r²SCAN"}, "the_hole's_capture_is": {"inverted": "HSE06, DD-r²SCAN, HISS and r²SCAN"}, "range_of_λ_among_the_hybrids_as_percent_of_its_mean": 9}, "atoms_in_HSE06": {"orbital_that_takes_the_carrier": "By Löwdin's projections at x = 0.5 and one k-point, which can make like atoms differ, it has 92% on Fe1 (mostly d), and 0% on the half of the atoms that is furthest from the defect.", "bonds_and_near_distances_that_change_most_Å_from_0_to_-1": ["B1–N3 1.527 → 1.499", "N2–B2 1.527 → 1.499", "N4–B6 1.526 → 1.499", "B5–N4 1.526 → 1.499", "B3–N1 1.526 → 1.499", "N2–B4 1.526 → 1.499"], "columns": "atom | place at x = 0, in Å from the defect's middle | move to x = 1, in Å | moments at x = 0 and 1, in μB | Bader charges likewise", "nearest_atoms": ["Fe1 | 0.00 0.00 0.00 | 0.00 0.00 0.00 | 3.82 3.21 | 1.57 1.21", "N1 | 1.04 1.04 1.05 | 0.01 0.01 0.02 | 0.17 0.09 | -2.10 -2.20", "N2 | 1.04 -1.05 -1.04 | 0.01 -0.01 -0.02 | 0.17 0.09 | -2.10 -2.20", "N3 | -1.05 1.04 -1.04 | -0.01 0.01 -0.02 | 0.17 0.09 | -2.10 -2.20", "N4 | -1.04 -1.04 1.04 | -0.01 -0.01 0.02 | 0.17 0.09 | -2.11 -2.20", "B1 | -0.02 1.84 -1.84 | -0.01 -0.01 0.01 | 0.02 0.02 | 2.24 2.24", "B2 | 1.84 -0.02 -1.84 | -0.01 -0.01 0.01 | 0.02 0.02 | 2.24 2.24", "B3 | 0.02 1.84 1.84 | 0.01 -0.01 -0.01 | 0.02 0.02 | 2.24 2.24", "B4 | 0.02 -1.84 -1.84 | 0.01 0.01 0.01 | 0.02 0.02 | 2.24 2.24", "B5 | -1.84 -0.02 1.84 | 0.01 -0.01 -0.01 | 0.02 0.02 | 2.24 2.24", "B6 | -0.02 -1.84 1.84 | -0.01 0.01 -0.01 | 0.02 0.02 | 2.24 2.24"]}, "curves_in_HSE06": {"columns": "x | Q in u½Å | the cell's energy in eV above its own minimum, of Fe_B(0) | of Fe_B(-1). Brackets mark a point that the curve leaves out, as one charge's electrons are changing their state there or before it, and a dash one that wasn't obtained.", "points": ["-3.36 | -1.19 | 2.597 | 4.413", "-2.45 | -0.87 | 1.397 | 2.804", "-1.60 | -0.57 | 0.597 | 1.605", "-0.77 | -0.27 | 0.138 | 0.749", "0.00 | 0.00 | 0.000 | 0.242", "0.50 | 0.18 | 0.059 | 0.061", "1.00 | 0.35 | 0.239 | 0.000", "1.76 | 0.62 | 0.742 | 0.143", "2.55 | 0.90 | 1.575 | 0.604", "3.36 | 1.19 | 2.741 | 1.404", "4.20 | 1.49 | 4.308 | 2.604"]}, "host_crystal": {"primitive_cell_Å": ["1.8049 -1.8049 0.0000", "-1.8049 0.0000 -1.8049", "1.8049 1.8049 0.0000"], "supercell_matrix": [[-3, 0, 3], [-3, 0, -3], [-3, -6, -3]], "nearest_image_Å": 10.8, "means_over_directions_in_r²SCAN": {"optical_permittivity": 4.46, "static_permittivity": 6.93, "mean_longitudinal_optical_phonon_meV": 161}, "masses_of_one_band_and_valley_in_HSE06": {"electron": {"density_of_states": 0.41, "harmonic_mean": 0.37}, "hole": {"density_of_states": 1.0, "harmonic_mean": 0.49}}}, "run_times": ["HSE06 relaxation and search for lower electronic states in our DFT code, 3 runs (216 atoms): 25 to 52 s each on one H100.", "HSE06 in our DFT code: both charges' relaxations, the points of both curves, and the searches for lower electronic states (216 atoms): 194 s on one H100.", "HSE06 relaxation of the perfect supercell, and band edges in the primitive cell, in our DFT code (216 atoms): 10 s on one H100.", "HSE06 electron–phonon couplings with the band edges in our DFT code (216 atoms): 104 s on one H100.", "DD-r²SCAN in our DFT code: both charges' relaxations, the points of both curves, and the searches for lower electronic states (216 atoms): 228 s on one H100.", "DD-r²SCAN relaxation of the perfect supercell, and band edges in the primitive cell, in our DFT code (216 atoms): 12 s on one H100.", "HISS in our DFT code: both charges' relaxations, the points of both curves, and the searches for lower electronic states (216 atoms): 261 s on one H100.", "HISS relaxation of the perfect supercell, and band edges in the primitive cell, in our DFT code (216 atoms): 22 s on one H100.", "r²SCAN in our DFT code: both charges' relaxations, the points of both curves, and the searches for lower electronic states (216 atoms): 678 s on 32 vCPUs (Intel Xeon 6975P-C).", "r²SCAN relaxation of the perfect supercell, and band edges in the primitive cell, in our DFT code (216 atoms): 12 s on 32 vCPUs (AMD EPYC 9755)."]}